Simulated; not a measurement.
{"material": "amorphous SiO₂/largely crystalline HfO₂ with an oxide layer of 75% Po and 25% Ra", "family": "dipole layers between amorphous silica and largely crystalline hafnia", "design": {"dopant": "Ra", "codopant": "Po", "share": 75}, "added_cations_1e14_per_cm2": {"Po": 5.44, "Ra": 1.81}, "method": "Learned potentials made this structure. NEP89 quenched the two films, and PET-MAD relaxed them, and then, with every mass set to 25 u, melted the middle of the stack at 5000 K, held it at 3200 K for 4.5 ps, cooled it to 1400 K in 9 ps and then to 100 K, and relaxed it. r²SCAN at 500 eV (PAW, Γ point, dipole correction) then relaxed it for up to 12 steps, towards 0.12 eV/Å. Atoms tagged 0 stayed where the potentials put them, and those tagged 2 moved as one body. The undoped stacks' and crystalline oxides' values were calculated beforehand in the DFT code, with the same PAW files. A threshold shift is the vacuum step of a blank, which is the same stack with a layer of HfO₂, less this stack's.", "check_against_measurements": "This method missed its check: for six elements, differences between mean shifts were 0.32 V off, where 0.25 was allowed and predicting no change gives 0.44. That supports a large change's direction, and not its size. The other quantities are unchecked. No measured shift was compared for Po. No measured shift was compared for Ra.", "limits": "There is no silicon channel, gate metal or fixed charge, and the layer was put at the interface by hand. The potentials have no explicit long-range electrostatics. PET-MAD's energies favour large dipoles more than r²SCAN's do, so it probably exaggerates differences between layers. The slab's free faces can set its gap. The melt's height is fixed by an assumed volume for each oxide, which the added thickness mostly repeats.", "note": "This is one small glass. Its step scatters from glass to glass by 0.6 to 1.2 V, depending on the layer, so only the mean of many is a prediction. A state's shares are as the DFT code divides it among the atoms, and another division would give other shares.", "zero_of_the_shifts": "The blank only adds HfO₂ to HfO₂, which should shift nothing, yet its vacuum step lies 0.26 ± 0.05 V from that of the stack with no layer, for an unknown cause. So the zero of these shifts is unsure by about that much, and those from the blank were mostly more negative than the measured ones.", "threshold_shift_of_all_cells_V": {"mean": -1.266, "standard_error": 0.074, "cells": 126, "mean_from_the_stack_with_no_layer": -0.997}, "r2SCAN": {"vacuum_step_hafnia_less_silica_eV": -0.032, "slab_gap_eV": 2.987, "highest_filled_state_shares": {"O": 0.96, "Si": 0.0, "Hf": 0.04, "Po": 0.0, "Ra": 0.0}, "lowest_empty_state_shares": {"O": 0.48, "Si": 0.01, "Hf": 0.05, "Po": 0.46, "Ra": 0.0}, "threshold_shift_V": -1.556, "largest_force_left_eV_per_angstrom": 0.086, "dopants": {"Po": {"effective_coordination_number": 3.98, "oxygen_bond_angstrom": 2.099, "share_of_its_oxygens_on_Si": 0.38, "share_of_its_oxygens_on_Hf": 0.62}, "Ra": {"effective_coordination_number": 7.89, "oxygen_bond_angstrom": 2.883, "share_of_its_oxygens_on_Si": 0.11, "share_of_its_oxygens_on_Hf": 1.0}}, "Si_O_Si_bridges": 42, "oxygens_on_one_Si": 12, "O_O_bonds": 0}, "structure_from_the_learned_potentials": {"cell_angstrom": [10.5, 10.5, 30.0], "elements": "O Si O O Si O O O O O O O Si Si O O Si Si O O Si O O O O O O Si Si O Si Si O Si Si Si O Si O O O Si Si O O O O O Si Si O O Si Si O O O O O O Si O O O O Si O O O O Si O O O O Hf O O Hf O O O O O O O Hf O O O O O O Hf O O O O Hf O O O Hf Hf O O Hf Hf O O O O O O O O Hf O Hf O Hf Hf O Hf O Hf O Hf O Hf Hf O Hf O O Hf O Hf Hf O O Hf O Hf Po O Ra Po Po O O Ra O O Po O O Po O O O O Po O O O", "tags": "1110101000100111000001001001111110110001010111110001001000010100101100101222221122111122212121221122121111222111111212221222212121112121222112111111111111111111111111", "positions_angstrom": [[2.342, 5.294, 10.238], [0.702, 2.661, 10.487], [7.148, 0.933, 12.916], [10.174, 3.996, 5.49], [4.954, 2.525, 11.55], [6.128, 1.006, 5.968], [5.508, 1.549, 10.384], [4.032, 7.667, 8.592], [0.287, 7.834, 7.806], [8.171, 8.088, 8.156], [2.113, 2.71, 9.702], [9.475, 1.37, 5.882], [5.433, 10.312, 6.863], [3.095, 3.989, 9.717], [10.052, 8.945, 10.108], [0.202, 1.15, 10.327], [9.619, 8.668, 8.556], [2.504, 10.096, 7.124], [2.319, 4.42, 5.869], [2.261, 8.677, 6.322], [0.765, 8.012, 6.262], [6.712, 7.101, 10.163], [1.303, 0.606, 6.751], [10.314, 9.224, 5.651], [0.838, 6.018, 12.152], [5.412, 8.695, 6.545], [7.575, 3.194, 5.792], [4.569, 6.8, 13.477], [5.958, 8.264, 11.072], [5.957, 3.258, 12.614], [0.307, 4.548, 12.672], [7.802, 0.285, 11.598], [10.228, 3.869, 9.97], [4.936, 7.294, 7.288], [5.77, 5.323, 17.646], [2.194, 6.42, 11.352], [6.409, 2.52, 8.095], [6.594, 1.3, 9.156], [6.242, 6.45, 7.735], [1.621, 1.114, 14.119], [8.523, 5.543, 8.714], [0.074, 10.198, 11.078], [10.264, 0.127, 6.535], [7.895, 1.066, 10.116], [4.346, 7.771, 18.358], [5.682, 7.578, 12.533], [0.287, 3.705, 16.86], [9.312, 10.413, 12.089], [9.132, 2.937, 6.199], [0.816, 5.0, 6.123], [6.099, 10.469, 8.346], [2.208, 7.798, 10.505], [6.217, 2.586, 6.47], [9.75, 4.507, 8.588], [9.222, 4.493, 12.403], [9.269, 3.171, 7.803], [0.504, 5.069, 7.721], [4.152, 6.164, 6.411], [0.719, 6.55, 5.558], [4.536, 8.973, 10.627], [3.755, 4.588, 6.642], [6.039, 5.511, 19.249], [2.544, 9.824, 8.716], [3.454, 4.271, 8.205], [1.426, 9.899, 11.887], [7.463, 6.754, 8.728], [4.327, 3.769, 10.72], [3.824, 1.769, 12.454], [3.888, 0.28, 6.722], [4.923, 3.544, 6.143], [3.27, 8.634, 9.62], [9.679, 10.195, 7.998], [4.05, 0.174, 15.22], [2.471, 2.498, 22.49], [10.246, 2.49, 22.684], [3.876, 7.739, 22.98], [2.504, 0.741, 24.44], [7.755, 0.741, 24.441], [2.207, 4.21, 17.67], [2.129, 5.73, 19.069], [10.239, 5.986, 22.689], [7.749, 4.24, 24.455], [3.841, 4.126, 20.76], [2.272, 5.689, 16.25], [9.45, 9.806, 16.266], [6.931, 1.866, 15.817], [9.122, 4.236, 22.98], [2.499, 4.238, 24.45], [0.065, 0.735, 24.499], [1.352, 0.848, 16.918], [2.463, 5.984, 22.492], [9.12, 3.941, 20.821], [7.713, 5.984, 22.494], [8.578, 3.549, 16.671], [7.722, 2.5, 22.494], [10.246, 9.484, 22.681], [3.821, 0.764, 20.752], [3.963, 7.733, 20.86], [1.213, 2.489, 24.072], [7.752, 7.737, 24.445], [8.894, 0.708, 20.846], [5.311, 7.744, 24.51], [0.579, 9.553, 17.41], [0.887, 2.64, 15.205], [9.517, 8.138, 20.893], [1.99, 9.213, 19.282], [3.875, 4.24, 22.979], [6.464, 2.492, 24.077], [4.992, 9.489, 22.688], [0.953, 3.2, 12.002], [8.589, 5.462, 17.206], [6.512, 9.16, 16.045], [8.007, 8.031, 18.587], [1.028, 1.105, 20.647], [9.432, 2.046, 15.279], [0.061, 7.738, 24.504], [8.089, 9.391, 20.081], [5.315, 0.74, 24.502], [9.127, 7.735, 22.977], [5.308, 4.24, 24.508], [4.255, 9.413, 19.704], [3.881, 0.742, 22.976], [2.5, 7.737, 24.447], [6.459, 5.989, 24.08], [4.996, 2.493, 22.687], [3.268, 1.175, 16.809], [4.989, 5.992, 22.693], [0.705, 9.667, 20.649], [2.47, 9.488, 22.491], [3.958, 6.077, 19.678], [9.899, 2.359, 19.995], [1.094, 3.342, 19.401], [1.212, 9.485, 24.072], [3.379, 2.469, 18.447], [7.722, 9.488, 22.492], [2.675, 2.417, 20.36], [0.058, 4.236, 24.506], [9.132, 0.736, 22.974], [6.462, 9.489, 24.074], [2.796, 2.988, 15.965], [4.177, 5.008, 17.764], [1.208, 5.984, 24.076], [8.726, 6.842, 14.266], [4.615, 8.61, 16.504], [8.086, 0.411, 14.938], [7.59, 4.18, 14.647], [6.392, 2.894, 20.083], [8.019, 7.562, 16.578], [7.694, 5.651, 13.116], [4.3, 10.253, 17.813], [3.357, 6.408, 12.479], [9.998, 6.007, 19.465], [5.388, 5.527, 14.06], [2.296, 8.719, 16.357], [1.36, 7.141, 15.38], [6.034, 6.669, 16.711], [0.098, 7.517, 16.969], [3.038, 0.045, 13.266], [0.687, 4.367, 14.22], [9.958, 9.881, 19.047], [8.695, 2.559, 18.411], [6.419, 3.965, 17.006], [5.696, 3.389, 14.724], [3.996, 7.718, 14.671], [7.044, 9.404, 11.225], [6.183, 9.832, 19.943]]}, "structure_after_r2SCAN": {"cell_angstrom": [10.5, 10.5, 30.0], "elements": "O Si O O Si O O O O O O O Si Si O O Si Si O O Si O O O O O O Si Si O Si Si O Si Si Si O Si O O O Si Si O O O O O Si Si O O Si Si O O O O O O Si O O O O Si O O O O Si O O O O Hf O O Hf O O O O O O O Hf O O O O O O Hf O O O O Hf O O O Hf Hf O O Hf Hf O O O O O O O O Hf O Hf O Hf Hf O Hf O Hf O Hf O Hf Hf O Hf O O Hf O Hf Hf O O Hf O Hf Po O Ra Po Po O O Ra O O Po O O Po O O O O Po O O O", "tags": "1110101000100111000001001001111110110001010111110001001000010100101100101222221122111122212121221122121111222111111212221222212121112121222112111111111111111111111111", "positions_angstrom": [[2.388, 5.324, 10.272], [0.703, 2.673, 10.536], [6.946, 0.869, 12.799], [10.174, 3.996, 5.49], [4.96, 2.563, 11.535], [6.128, 1.006, 5.968], [5.511, 1.564, 10.374], [4.032, 7.667, 8.592], [0.287, 7.834, 7.806], [8.171, 8.088, 8.156], [2.149, 2.738, 9.82], [9.475, 1.37, 5.882], [5.433, 10.312, 6.863], [3.128, 4.021, 9.734], [10.01, 8.952, 10.114], [0.228, 1.152, 10.388], [9.619, 8.668, 8.556], [2.504, 10.096, 7.124], [2.319, 4.42, 5.869], [2.261, 8.677, 6.322], [0.765, 8.012, 6.262], [6.684, 7.073, 10.152], [1.303, 0.606, 6.751], [10.314, 9.224, 5.651], [0.685, 6.104, 11.989], [5.412, 8.695, 6.545], [7.575, 3.194, 5.792], [4.437, 6.96, 13.456], [5.925, 8.275, 11.015], [5.915, 3.304, 12.628], [0.054, 4.684, 12.525], [7.738, 0.271, 11.553], [10.258, 3.868, 9.948], [4.936, 7.294, 7.288], [5.48, 5.62, 17.434], [2.104, 6.487, 11.317], [6.409, 2.52, 8.095], [6.594, 1.3, 9.156], [6.242, 6.45, 7.735], [1.452, 1.257, 13.979], [8.523, 5.543, 8.714], [0.022, 10.188, 11.116], [10.264, 0.127, 6.535], [7.903, 1.067, 10.087], [4.101, 8.095, 18.174], [5.6, 7.599, 12.458], [0.041, 3.933, 16.656], [9.238, 10.441, 12.093], [9.132, 2.937, 6.199], [0.816, 5.0, 6.123], [6.099, 10.469, 8.346], [2.151, 7.832, 10.429], [6.217, 2.586, 6.47], [9.75, 4.507, 8.588], [8.997, 4.694, 12.105], [9.269, 3.171, 7.803], [0.504, 5.069, 7.721], [4.152, 6.164, 6.411], [0.719, 6.55, 5.558], [4.515, 9.008, 10.59], [3.755, 4.588, 6.642], [5.695, 5.777, 19.038], [2.544, 9.824, 8.716], [3.454, 4.271, 8.205], [1.336, 9.832, 11.949], [7.463, 6.754, 8.728], [4.417, 3.825, 10.658], [3.75, 1.858, 12.373], [3.888, 0.28, 6.722], [4.923, 3.544, 6.143], [3.258, 8.642, 9.6], [9.679, 10.195, 7.998], [3.911, 0.461, 15.119], [2.067, 2.833, 22.276], [9.841, 2.825, 22.47], [3.471, 8.074, 22.766], [2.099, 1.076, 24.227], [7.351, 1.077, 24.227], [1.936, 4.539, 17.437], [1.869, 6.057, 18.775], [9.835, 6.321, 22.475], [7.345, 4.576, 24.241], [3.47, 4.459, 20.545], [1.968, 5.937, 15.902], [9.225, 9.96, 16.079], [6.654, 2.035, 15.736], [8.718, 4.572, 22.766], [2.095, 4.573, 24.236], [-0.34, 1.07, 24.285], [1.087, 1.103, 16.738], [2.058, 6.319, 22.278], [8.745, 4.256, 20.622], [7.308, 6.319, 22.28], [8.417, 3.786, 16.516], [7.318, 2.835, 22.28], [9.842, 9.82, 22.467], [3.465, 1.083, 20.53], [3.602, 8.041, 20.644], [0.809, 2.824, 23.858], [7.348, 8.072, 24.231], [8.543, 1.027, 20.623], [4.906, 8.079, 24.296], [0.352, 9.804, 17.266], [0.613, 2.81, 15.006], [9.177, 8.486, 20.693], [1.643, 9.527, 19.075], [3.471, 4.576, 22.765], [6.06, 2.827, 23.863], [4.588, 9.824, 22.474], [0.786, 3.28, 12.052], [8.379, 5.722, 17.033], [6.36, 9.526, 15.897], [7.746, 8.293, 18.389], [0.688, 1.423, 20.458], [9.19, 2.217, 15.18], [-0.344, 8.073, 24.29], [7.792, 9.714, 19.847], [4.911, 1.076, 24.288], [8.723, 8.07, 22.763], [4.904, 4.576, 24.294], [3.954, 9.729, 19.551], [3.477, 1.078, 22.762], [2.096, 8.072, 24.233], [6.055, 6.325, 23.866], [4.592, 2.828, 22.473], [2.99, 1.484, 16.669], [4.584, 6.327, 22.479], [0.362, 9.996, 20.477], [2.065, 9.823, 22.277], [3.681, 6.379, 19.472], [9.572, 2.694, 19.844], [0.764, 3.682, 19.218], [0.808, 9.82, 23.858], [3.069, 2.796, 18.243], [7.317, 9.823, 22.278], [2.325, 2.759, 20.163], [-0.346, 4.571, 24.292], [8.728, 1.072, 22.76], [6.058, 9.824, 23.86], [2.532, 3.234, 15.723], [3.888, 5.335, 17.462], [0.804, 6.32, 23.862], [8.504, 6.974, 14.083], [4.463, 8.941, 16.353], [7.78, 0.521, 14.903], [7.422, 4.313, 14.546], [6.012, 3.066, 19.898], [7.878, 7.716, 16.46], [7.492, 5.717, 12.998], [3.996, 10.551, 17.655], [3.162, 6.579, 12.53], [9.768, 6.314, 19.384], [5.176, 5.652, 14.04], [2.026, 8.972, 16.086], [1.01, 7.423, 15.19], [5.826, 6.973, 16.542], [-0.165, 7.739, 16.823], [2.923, 0.194, 13.247], [0.245, 4.576, 14.106], [9.65, 10.216, 18.826], [8.404, 2.814, 18.228], [6.158, 4.263, 16.799], [5.518, 3.551, 14.711], [3.973, 8.049, 14.53], [7.062, 9.366, 11.114], [5.881, 10.167, 19.693]]}, "run_times": ["melt and quench of 2 cells with the learned potential PET-MAD, 64 runs (166 atoms): 2,063 to 6,003 s each on 4 vCPUs (AMD EPYC, Intel Xeon).", "r²SCAN relaxation, 128 runs (166 atoms): 557 to 3,109 s each on 16 vCPUs (AMD EPYC, Intel Xeon).", "HSE06 single point, 4 runs (166 atoms): 847 to 1,569 s each on 16 vCPUs (AMD EPYC, Intel Xeon)."]}